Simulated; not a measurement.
{"material": "amorphous SiO₂/largely crystalline HfO₂ with an oxide layer of 50% Ce and 50% W", "family": "dipole layers between amorphous silica and largely crystalline hafnia", "design": {"dopant": "Ce", "codopant": "W", "share": 50}, "added_cations_1e14_per_cm2": {"Ce": 3.63, "W": 3.63}, "method": "Learned potentials made this structure. NEP89 quenched the two films, and PET-MAD relaxed them, and then, with every mass set to 25 u, melted the middle of the stack at 5000 K, held it at 3200 K for 4.5 ps, cooled it to 1400 K in 9 ps and then to 100 K, and relaxed it. r²SCAN in our DFT code at 500 eV (PAW, Γ point, dipole correction) then relaxed it for up to 12 steps, towards 0.12 eV/Å. Atoms tagged 0 stayed where the potentials put them, and those tagged 2 moved as one body. The undoped stacks' and crystalline oxides' values were calculated beforehand in our DFT code, with the same PAW files. A threshold shift is the vacuum step of a blank, which is the same stack with a layer of HfO₂, less this stack's.", "check_against_measurements": {"summary": "This method missed its check against measured shifts twice. At first, against the stack with no layer, only three of La, Al, Y, Mg and Sc had the right sign, where four were asked. The blank was brought in after that, and Ti, Ta, Sr and three lanthanides were tried, the last with Y standing in for them in the melt. Differences between layers were then 0.32 V off (root mean square), where 0.25 was allowed and predicting no change gives 0.44. Against the blank, ten of the 11 shifts were too negative, and two of the three measured as positive weren't reproduced. The most negative shift was about twice the largest reported for it, and for the four new elements with negative measured shifts, differences were no better than predicting none. So the check supports a large change's direction, and not its size. Most measured doses are unknown, and two values are inferred from abstracts. The other elements, and the gap, thickness and energy, are unchecked.", "properties": {"threshold shift": {"bar": "missed, with differences between layers 0.32 V off, where 0.25 was allowed and predicting no change gives 0.44, and two of three measured positive shifts not reproduced", "least_change_taken_as_resolved": "0.75 V"}}}, "limits": "There is no silicon channel, gate metal or fixed charge, and the layer was put at the interface by hand. The potentials have no explicit long-range electrostatics. PET-MAD's energies favour large dipoles more than r²SCAN's do, so it probably exaggerates differences between layers. The slab's free faces can set its gap. The melt's height is fixed by an assumed volume for each oxide, which the added thickness mostly repeats.", "zero_of_the_shifts": "The blank only adds HfO₂ to HfO₂, which should shift nothing, yet its vacuum step lies 0.26 ± 0.05 V from that of the stack with no layer, for an unknown cause. So the zero of these shifts is unsure by about that much, and those from the blank were mostly more negative than the measured ones.", "cells": 124, "threshold_shift_V": {"mean": -0.465, "standard_error": 0.059}, "added_thickness_angstrom": {"mean": 3.689, "standard_error": 0.023}, "slab_gap_r2SCAN_plus_HSE06_opening_eV": {"mean": 2.584, "standard_error": 0.056}, "energy_per_cation_from_crystalline_oxide_eV": {"mean": 0.353, "standard_error": 0.036}, "single_cells_shifts_V": [-0.18, -1.18, -0.42, -0.9, -0.83, 0.25, -0.16, -0.74, 0.37, -0.76, 0.57, -1.94, 0.53, -0.19, 0.22, -0.03, -0.46, -1.02, 1.4, -1.51, -0.87, -0.21, 0.3, -0.0, 0.76, -0.96, -0.97, -1.0, -1.95, -1.68, -1.27, -0.86, -0.27, -0.94, -0.53, 0.09, -0.76, -1.33, -1.15, 1.04, -1.28, -0.51, 0.03, 0.34, -0.33, -0.98, -0.34, -1.12, -0.12, -0.28, 0.18, 0.12, -0.05, -0.86, -0.62, -0.18, -1.41, -0.66, -1.3, -0.83, 0.99, -0.68, -0.66, -0.38, -0.84, -1.16, 0.8, -0.74, -0.02, -1.38, -0.6, -1.04, -0.16, -0.99, 0.34, -0.64, -1.1, 0.08, -0.92, -1.3, -1.18, -1.65, -0.25, -0.72, -0.89, -0.79, 0.23, -0.81, 0.53, -0.5, 0.4, 0.06, -1.41, -0.55, -0.15, -1.09, -0.55, -0.48, -0.16, -0.59, -0.5, 0.32, -0.76, 0.02, -0.61, -0.56, -0.71, -0.78, -0.68, -0.9, -0.33, 1.61, -0.03, -0.96, 0.43, 0.09, 0.19, 0.18, 0.17, -0.41, -0.84, -0.72, -0.61, -0.66], "report": "Means over 124 cells, each ± its standard error. Learned potentials melted, quenched and relaxed them, and r²SCAN relaxed their middles further.\nLeft out: 4 because the gap was under 0.2 eV.\nThreshold shift from the blank: −0.47 ± 0.06 V. Single cells scatter by 0.66 V, with quartiles of −0.90, −0.58 and −0.01 V.\nThat is a dipole of −0.17 ± 0.02 D for each added cation, counted positive where the hafnia's side is positive.\nFrom the stack with no layer, the shift would be −0.20 ± 0.07 V. The check against measurements didn't settle which zero is better.\nFormal ionic charges on the same atoms, with no electronic screening, would give −0.72 ± 0.39 V from the blank.\nIn 4 of the cells, HSE06 at fixed atoms moves the shift by −0.04 ± 0.01 V. That isn't included.\nNo measured shift was compared for Ce.\nNo measured shift was compared for W.\nCe: effective coordination number 4.8, with Ce–O bonds of 2.22 Å. Of its oxygens, 28% also bind Si and 45% Hf. Its depths have a standard deviation of 2.2 Å.\nW: effective coordination number 4.6, with W–O bonds of 1.84 Å. Of its oxygens, 14% also bind Si and 50% Hf. Its depths have a standard deviation of 1.8 Å.\nAgainst the stack with no layer, Si–O–Si bridges change by −0.3 ± 0.2 a cell, and oxygens on just one Si by +0.9 ± 0.4. Against the blank, whose HfO₂ itself opens about two bridges, they change by +1.7 ± 0.2 and −3.3 ± 0.4.\nThickness added to the stack with no layer: +3.69 ± 0.02 Å. The melt was held 3.57 Å taller, by an assumed 49.1 Å³ for each added cation with its oxygen, so this thickness mostly repeats an input.\nGap of the whole slab: 2.58 ± 0.06 eV, against 5.09 in the blank. It is r²SCAN's mean of 1.18 eV, plus the 1.40 eV that HSE06 adds in 4 of the cells.\nIn r²SCAN the highest filled state lies 94% on O, with 54% in the two unmelted outer layers. In r²SCAN the lowest empty state lies 96% on Ce, with 0% in the two unmelted outer layers. A state's shares are as our DFT code divides it among the atoms, and another division would give other shares.\nEnergy to take in a cation from CeO₂ (space group 225, relaxed in r²SCAN in VASP) and WO₃ (space group 14, relaxed in r²SCAN in VASP): +0.35 ± 0.04 eV. It includes what the fast quench leaves in the glass.\nr²SCAN's root mean square force on the melted atoms was 0.27 eV/Å before it relaxed them. The largest force left in a cell has a median of 0.11 eV/Å, and is at most 1.80.", "run_times": ["melt and quench of 2 cells with the learned potential PET-MAD, 64 runs (172 atoms): 3,196 to 5,453 s each on 4 vCPUs (AMD EPYC).", "r²SCAN relaxation in our DFT code, 128 runs (172 atoms): 432 to 8,788 s each on 16 vCPUs (AMD EPYC, Intel Xeon).", "HSE06 single point in our DFT code, 4 runs (172 atoms): 599 to 1,943 s each on 16 vCPUs (AMD EPYC, Intel Xeon)."]}